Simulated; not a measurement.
{"property": "adsorption energy", "adsorbate": "Sn(NMe2)4", "adsorbate_name": "tetrakis(dimethylamido)tin", "adsorbate_formula": "C8H24N4Sn", "surface": "bare Mo(110)", "series": ["Adsorption of the compounds M(NMe2)4 on bare Mo(110), changing the central atom M", "Adsorption of Sn(NMe2)4 on the close-packed faces of bare metals, changing the metal", "Adsorption of Sn(NMe2)4 on the metals, nitrides and oxides that meet in selective deposition, changing the surface"], "definition": "The energy of the slab with one adsorbate, less those of the relaxed clean slab and the free adsorbate, so that a negative one means binding. It has no zero-point, thermal or spin–orbit term.", "method": "Plane-wave PAW DFT, with a dipole correction and Gaussian smearing of 0.2 eV, extrapolated to none. r²SCAN+rVV10 relaxed the slabs at a cutoff of 570 eV with a Γ-centred 3×3 mesh. rev-vdW-DF2 and vdW-DF2 each relaxed the lowest structure and its references again, with no search of its own (so a looser form may be lower in it) and with the slab scaled to its own lattice, at 510 eV (570 for vdW-DF2). The free adsorbate is in a box, at Γ with 0.01 eV of smearing, relaxed from a conformer that the learned potential OrbMol chose. The DFT code's cutoffs are the middle of a smooth edge, and its single points have its search for lower electronic states. The slab's runs have no spin.", "slab": "The slab was cut from the bulk crystal, with 4 atomic layers. The lowest 2 are held at the bulk's places. Its cell has 64 Mo, and one adsorbate on one side, which is 0.89 per nm².", "search": "The learned potential PET-MAD with D3 and another learned potential proposed poses from 240 starts and 48 further moves. DFT took a few steps in 18 trials, and went on to relax 2. The search was for the whole molecule, and didn't look for its reactions, whose products may lie much lower. Starts were put in contact, so a barrier may lie between the gas and a structure here.", "known_errors": "Against 16 measured energies of NH₃ and small organic molecules on Cu, Ag, Au and Pt, r²SCAN+rVV10 failed our check. It missed them by 0.22 eV on average (31% of their mean), always binding too strongly, and changes between like cases by 0.22 eV (42%). The other methods' errors in the energies were 11% in rev-vdW-DF2, 34% in vdW-DF2 and 55% in RPBE (4 cases). None of those adsorbates had Sn. Against the RPA on its own structures, on Cu, Ru, Mo and TiN, r²SCAN+rVV10 bound molecules more strongly by 0.42 eV on average (44%, in 38 cases), and atoms and radicals by 0.45 eV (12%, in 17). rev-vdW-DF2 did so by 21% and 13%. In 70 random cases, two searches that were at least as thorough as this one differed by over 0.05 eV in five (by up to 1.2 eV, or about 50%), and in a sixth only one of them found a minimum with the molecule whole. So a lower structure is missed in a few per cent or more. In 25 cases, 1.3 to 2 times the area moved the energy by 0.02 eV on average (1%), and 0.19 at most. On ten metallic faces two more held layers moved CO's and O's energies by 0.06 eV on average (2%), and by 0.13 at most.", "adsorption_energy_eV": {"r²SCAN+rVV10": -3.77, "rev-vdW-DF2": -3.35, "vdW-DF2": -2.12}, "agreement": "The 3 functionals agree on the sign. They span 1.65 eV, or 44% of r²SCAN+rVV10's value.", "lower_product_from_another_start": {"about": "So in r²SCAN+rVV10 the whole adsorbate is at best metastable. The barrier to this wasn't calculated and may be high, and other products may lie lower.", "binding": "It is split into C4H12N2Sn (bonded to the surface's Mo) and 2 × C2H6N (bonded to the surface's Mo). Within the adsorbate 2 Sn–N bonds opened.", "energy_from_the_same_zero_eV": {"r²SCAN+rVV10": -6.46, "rev-vdW-DF2": -6.04, "vdW-DF2": -4.6}}, "log10_of_the_desorption_rate_per_s": {"about": "Only an estimate, which takes the binding energy for the barrier. Its prefactor of 1e16 per second is assumed, and could be off by two or three powers of ten. Each 0.1 eV of error in the energy is about another, and r²SCAN+rVV10 mostly binds too strongly, so the true rate is probably higher, and may lie outside the range. A reaction may come first.", "150 °C": {"r²SCAN+rVV10": -29, "range_over_the_functionals": [-29, -9]}, "300 °C": {"r²SCAN+rVV10": -17, "range_over_the_functionals": [-17, -3]}}, "in_r²SCAN+rVV10": {"geometry": {"about": "A bond here is a distance within 0.4 Å of the sum of two covalent radii, or 0.3 Å with H.", "binding": "2 of its N are each bonded to 1 Mo of the surface; its Sn is bonded to 2 Mo of the surface.", "bonds_to_the_surface": {"adsorbate N (which had bonds to 2 C and 1 Sn) to surface Mo": {"ang": [2.22, 2.22], "bond_index_ICOBI": [0.44, 0.44]}, "adsorbate Sn (which had bonds to 4 N) to surface Mo": {"ang": [2.91, 2.91], "bond_index_ICOBI": [0.27, 0.27]}}, "height_of_its_lowest_N_over_the_outermost_Mo_ang": 2.27, "its_most_changed_bonds_free_and_adsorbed_ang": {"Sn–N": [[2.033, 2.306], [2.033, 2.303], [2.033, 2.069], [2.033, 2.068]], "C–H": [[1.098, 1.138], [1.098, 1.137], [1.102, 1.092], [1.102, 1.092]], "C–N": [[1.451, 1.441], [1.451, 1.441], [1.451, 1.445], [1.451, 1.445]]}, "largest_move_in_the_slab_but_for_H_ang": {"Mo": 0.18}, "shortest_distance_to_its_periodic_images_ang": 4.41}, "parts_of_the_energy_eV": {"straining_the_slab": 0.41, "straining_the_adsorbate": 2.42, "between_its_periodic_images_without_the_slab": -0.04, "joining_the_two_in_those_shapes": -6.56}, "rVV10's_term_within_the_whole_eV": -1.3, "bader_charges_e": {"net_on_the_adsorbate's_atoms": -0.9, "at_its_closest_bonds_before_and_after": {"adsorbate N (which had bonds to 2 C and 1 Sn)": [-1.24, -1.22], "adsorbate Sn (which had bonds to 4 N)": [2.14, 1.47], "surface Mo": [-0.07, 0.25]}}, "dipole_of_the_free_adsorbate_debye": 0.0, "work_function_clean_and_covered_eV": [4.74, 3.72], "d_band_centre_of_the_clean_site_from_the_fermi_level_eV": {"Mo": -0.22}, "structure": {"about": "In Å, from the slab's nearest atom, with z along the outward normal.", "cell_ang": [[10.891, 0.0, 0.0], [-3.63, 10.268, 0.0], [0.0, 0.0, 31.0]], "adsorbate": ["Sn 3.69 1.27 2.52", "C 4.81 4.34 2.79", "N 5.16 3.03 2.25", "C 6.51 2.70 2.63", "H 3.82 4.66 2.44", "H 5.54 5.11 2.49", "H 4.78 4.32 3.89", "H 6.75 3.00 3.66", "H 7.27 3.31 2.03", "H 6.72 1.64 2.52", "C 5.75 -0.81 3.61", "N 4.86 0.29 3.91", "C 5.30 1.00 5.10", "H 5.50 -1.27 2.65", "H 5.70 -1.59 4.38", "H 6.81 -0.49 3.53", "H 6.37 1.25 5.06", "H 4.74 1.93 5.23", "H 5.14 0.39 6.00", "C 0.87 -0.15 2.62", "N 2.23 -0.48 2.25", "C 2.58 -1.78 2.79", "H 0.11 -0.75 2.02", "H 0.64 -0.45 3.65", "H 0.67 0.92 2.52", "H 1.85 -2.56 2.49", "H 2.61 -1.76 3.89", "H 3.57 -2.11 2.45", "C 1.64 3.36 3.60", "N 2.52 2.26 3.91", "C 2.08 1.55 5.09", "H 1.90 3.82 2.64", "H 1.68 4.14 4.37", "H 0.58 3.04 3.52", "H 2.64 0.63 5.22", "H 1.01 1.31 5.05", "H 2.23 2.17 5.99"], "nearest_atoms_of_the_slab": ["Mo 0.00 0.00 0.00", "Mo 7.38 2.56 0.00", "Mo 4.64 2.63 0.13", "Mo 2.74 -0.08 0.13", "Mo 3.67 5.17 -0.04", "Mo 3.71 -2.62 -0.03", "Mo 6.43 5.17 -0.10", "Mo 0.95 -2.61 -0.10", "Mo 1.92 2.56 -0.04", "Mo 5.47 -0.01 -0.04", "Mo 0.97 5.13 -0.04", "Mo 6.42 -2.57 -0.04", "Mo -1.78 -2.56 -0.05", "Mo 9.16 5.11 -0.04", "Mo 8.22 -0.02 -0.05", "Mo -0.84 2.58 -0.05"]}}, "as_the_other_functionals_relaxed_it": {"rev-vdW-DF2": {"lattice_longer_by_percent": 0.1, "bond_from_its_N_to_Mo_ang": 2.22}, "vdW-DF2": {"lattice_longer_by_percent": 2.7, "bond_from_its_N_to_Mo_ang": 2.3}}, "orbital_levels_from_the_vacuum_eV": {"about": "An empty level within 1.2 eV of the vacuum is left out.", "r²SCAN+rVV10": {"free_adsorbate": {"highest_filled": -4.72}}}, "runs_below": "They are those on the slab with its adsorbate, and any that ran out of memory. The references' had like inputs, and are left out with their warnings. The first steps were stopped after six on purpose, which the DFT code can call a failure.", "run_times": ["run in the DFT code that needed more memory, 3 runs: 44 to 102 s each on 8 vCPUs (AMD EPYC).", "relaxations with a learned potential, and not DFT (101 atoms): 34 s on one shared H100.", "search for poses with the learned potential PET-MAD-S 1.6.0 and D3 (101 atoms): 1,141 s on 16 vCPUs (Intel Xeon).", "r²SCAN+rVV10 first steps from several poses in the DFT code, 5 runs (101 atoms): 2,612 to 3,666 s each on 8 vCPUs (AMD EPYC, Intel Xeon).", "r²SCAN+rVV10 relaxation, 2 runs (101 atoms): 504 to 1,937 s each on 8 vCPUs (AMD EPYC).", "r²SCAN+rVV10 single point, 2 runs (101 atoms): 226 to 927 s each on 16 vCPUs (AMD EPYC).", "rev-vdW-DF2 relaxation, 2 runs (101 atoms): 756 to 1,505 s each on 8 vCPUs (AMD EPYC, Intel Xeon).", "rev-vdW-DF2 single point, 2 runs (101 atoms): 70 to 89 s each on 16 vCPUs (AMD EPYC).", "vdW-DF2 relaxation, 2 runs (101 atoms): 434 to 703 s each on 16 vCPUs (AMD EPYC).", "vdW-DF2 single point, 2 runs (101 atoms): 96 to 103 s each on 16 vCPUs (AMD EPYC)."]}